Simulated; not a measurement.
{"formula": "Rb2Pb(SeO3)2", "space_group": "R-3m", "property": "electric field gradients and quadrupole couplings", "method": {"name": "r²SCAN", "program": "dft", "known_error": "In our tests on 74 crystals, 83 quadrupole couplings of various elements lay typically 10% from the measured ones, and within 25% four times in five, though small ones can be far off."}, "notes": ["The gradients are for atoms at rest. Vzz is the tensor's principal value of largest size. A coupling is the size of eQVzz/h, for the isotope's tabulated quadrupole moment Q (Stone, IAEA, INDC(NDS)-0833, 2021).", "Spin–orbit coupling is left out, which can move the gradients at and beside Pb. In our tests it moved some heavy elements' by next to nothing, and Bi's in Bi₂Se₃ by over half.", "We haven't compared a gradient at Pb with measurement, so the known error doesn't cover it.", "The remaining notes are on the crystal's structure and ground state.", "The gap in r²SCAN is typically 20 to 30% too narrow, by our tests.", "With spin–orbit coupling a gap in r²SCAN is usually too narrow, so it needn't be nearer the real one than the gap without."], "values": {"sites": {"Rb": {"Vzz_1e21_V_per_m2": 1.14, "asymmetry": 0.0, "Vzz_axis": "along c", "isotope": "87Rb", "quadrupole_coupling_size_MHz": 3.69, "highest_NQR_line_MHz": 1.85}, "Pb": {"Vzz_1e21_V_per_m2": -3.93, "asymmetry": 0.0}, "Se": {"Vzz_1e21_V_per_m2": -33.4, "asymmetry": 0.0}, "O": {"Vzz_1e21_V_per_m2": 13.4, "asymmetry": 0.03, "isotope": "17O", "quadrupole_coupling_size_MHz": 8.27, "highest_NQR_line_MHz": 2.48}}}, "structure": {"cell": {"a": 5.963, "c": 20.373}, "sites": [["Rb", "6c", 0, 0, 0.198], ["Pb", "3a", 0, 0, 0], ["Se", "6c", 0, 0, 0.3828], ["O", "18h", 0.1496, 0.8504, 0.5826]], "relaxed_in": "r²SCAN", "starting_structure": "a calculated one, made by putting other elements into a structure from the Materials Project or the Crystallography Open Database and relaxing it with the learned potential PET-OMat"}, "ground_state": {"method": "r²SCAN", "program": "dft", "energy_above_hull_meV_per_atom": 0, "magnetic_order": "none"}, "run_times": {"this_property": ["r²SCAN single point with electric field gradients (11 atoms, 196 k-points): 11 s on 4 vCPUs (AMD EPYC)."]}}